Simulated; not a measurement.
{"formula": "TiS2", "space_group": "Fd-3m", "property": "electron–phonon coupling and superconductivity", "method": {"name": "An attempt at harmonic phonons and their coupling to the electrons by linear response in r²SCAN, without spin–orbit coupling", "program": "dft", "known_error": "In our tests, several metals that have been made had an imaginary phonon in PBEsol, and of the 48 that didn't, three had one in r²SCAN."}, "notes": ["The remaining notes are on the crystal's structure and ground state.", "A real form can lie above another if it is made at high pressure or temperature. DFT can also misrank two forms, as r²SCAN puts rutile above anatase, and hcp Co above bcc."], "caution": "The crystal's structure or ground state is in some doubt; see the notes after the results.", "structure": {"origin_choice": 2, "cell": {"a": 9.813}, "sites": [["Ti", "16c", 0, 0, 0], ["S", "32e", 0.2473, 0.2473, 0.2473]], "relaxed_in": "r²SCAN", "starting_structure": "a calculated one from the Materials Project"}, "values": {"electron_phonon_coupling_lambda": null, "superconducting_temperature_K": null}, "ground_state": {"method": "r²SCAN", "program": "dft", "energy_above_hull_meV_per_atom": 17, "magnetic_order": "none"}, "notes_on_the_results": {"notes": ["No value is given. In r²SCAN it has an imaginary harmonic phonon, of 10.4i meV at Γ. The crystal may distort, or be held by its atoms' own motion, or the functional may be wrong. Over the three modes of that frequency, Ti has 56% of the atoms' mean square displacement and S 44%. Of the mean square motion between Ti and its nearest neighbours (S), 39% is along the bonds and the rest across them. The run stops at the first phonon past about 2.5i meV, so any that it hadn't reached may be more strongly imaginary.", "The remaining notes are on the crystal's structure and ground state.", "The crystal lies 17 meV per atom above another structure of this formula, one from the Materials Project in space group P-3m1.", "The ground state's bands, in r²SCAN, touch or overlap only slightly, and that functional can close a real gap."]}, "run_times": {"this_property": ["r²SCAN single point, 2 runs (12 atoms): 6 s (4×4×4 k-mesh) and 7 s (7×7×7 k-mesh) on 4 vCPUs (AMD EPYC).", "r²SCAN relaxation (12 atoms, 6×6×6 k-mesh, 2 steps): 7 s on 4 vCPUs (AMD EPYC).", "r²SCAN DFPT electron–phonon coupling with its ground state, Boltzmann resistivity and Eliashberg equations, stopped early after an imaginary phonon (12 atoms, 4×4×4 k-mesh, 2×2×2 q-mesh): 75 s on 16 vCPUs (AMD EPYC).", "Together these used 21 vCPU-minutes."]}}